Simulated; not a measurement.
{"formula": "CsNa3TiO4", "space_group": "P-1", "property": "band gap", "method": {"name": "HSE06, without phonons or spin–orbit coupling, but for the values that name the coupling", "program": "dft"}, "notes": ["Coordinates of k are in the reciprocal axes of the conventional cell."], "structure": {"cell": {"a": 6.505, "b": 8.524, "c": 11.312, "alpha": 82.15, "beta": 75.88, "gamma": 79.44}, "sites": [["Cs", "2i", 0.0285, 0.3812, 0.3759], ["Cs", "2i", 0.0475, 0.1384, 0.1261], ["Na", "2i", 0.1845, 0.4441, 0.8971], ["Na", "2i", 0.2044, 0.1664, 0.646], ["Na", "2i", 0.1997, 0.9433, 0.3958], ["Na", "2i", 0.4294, 0.0425, 0.8749], ["Na", "2i", 0.4613, 0.5702, 0.3746], ["Na", "2i", 0.4953, 0.334, 0.1081], ["Ti", "2i", 0.1667, 0.7153, 0.145], ["Ti", "2i", 0.4204, 0.7881, 0.6371], ["O", "2i", 0.1133, 0.2007, 0.8543], ["O", "2i", 0.1816, 0.7145, 0.3045], ["O", "2i", 0.181, 0.9185, 0.6024], ["O", "2i", 0.2012, 0.518, 0.0875], ["O", "2i", 0.3315, 0.6225, 0.7476], ["O", "2i", 0.3516, 0.8377, 0.0404], ["O", "2i", 0.4133, 0.3109, 0.4955], ["O", "2i", 0.4284, 0.1141, 0.2854]], "relaxed_in": "r²SCAN", "starting_structure": "a calculated one from the Materials Project"}, "values": {"band_gap_eV": 5.13, "gap_type": "indirect", "valence_top_at": "zone-boundary point k = (0.5, 0, 0.5)", "conduction_bottom_at": "Γ", "least_direct_gap_eV": 5.25, "least_direct_gap_at": "Γ", "band_gap_with_spin_orbit_eV": 5.13}, "ground_state": {"method": "r²SCAN", "program": "dft", "energy_above_hull_meV_per_atom": 0, "band_gap_eV": 4.22, "magnetic_order": "none"}, "notes_on_the_results": {"notes": ["Spin–orbit coupling doesn't change the gap in r²SCAN on this structure, and so is taken not to change HSE06's."], "on_the_method": {"known_error": "In our tests on 35 oxides of early transition metals to which it gave over 4 eV, HSE06's gap was always wider than the measured one, mostly an edge of absorption, by 1.0 eV on average."}}, "run_times": {"this_property": ["HSE06 single point with band energies (36 atoms, 12 k-points, bands at 6 k-points): 41 s on 16 vCPUs (AMD EPYC).", "r²SCAN+SOC single point with band energies (36 atoms, 18 k-points, with a search for the band edges over many further k-points): 44 s on 16 vCPUs (AMD EPYC).", "Together these used 23 vCPU-minutes.", "Of these, the runs added for a study of the band edges with spin–orbit coupling (methods run: r²SCAN+SOC) used 12 vCPU-minutes.", "A calculation may also rest on runs that weren't added for it."]}}